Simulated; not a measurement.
{"formula": "Hg2CdZnS4", "space_group": "I-42m", "property": "point defect", "of": {"defect": "In on Cd's site"}, "method": {"name": "HSE06 supercell at one k-point, with the atoms held where r²SCAN left them after a search in PBEsol, and corrected for its size", "program": "VASP 6.6.1, with our DFT code for the band gap and the permittivities, and pydefect 0.10.1 for the correction"}, "notes": ["Charges from +1 to −1 were calculated, in a supercell of 48 atoms whose images lie 10.8 Å apart. There, at one mean-value k-point, away from Γ, VASP relaxed ten defect structures with PBEsol, and then, with r²SCAN, the best at each charge that the defect held. A relaxation stops, often at its first step in the second functional, once it is predicted to gain under 4 meV more in the first or 8 meV in the second, and that gain is counted. One that runs out of steps may have up to 50 meV left. The size correction (after Kumagai and Oba) uses a static permittivity of 12.9 to 16.5 by axis.", "Only the nearest neighbours are listed, so longer bonds may be left out.", "A shallow level's depth isn't the hybrid's own, since the model takes its mass and permittivity from the study in r²SCAN."], "caution": "The crystal's structure or ground state is in some doubt; see the notes after the results.", "values": {"host_band_gap_eV": 1.37, "stable_charges": [1, 0], "transition_levels": [{"charges": "+1/0", "above_valence_band_eV": 1.37, "below_conduction_band_eV": 0.0, "kind": "shallow donor"}]}, "structure": {"cell": {"a": 5.783, "c": 11.514}, "sites": [["Hg", "4d", 0, 0.5, 0.25], ["Cd", "2a", 0, 0, 0], ["Zn", "2b", 0, 0, 0.5], ["S", "8i", 0.2349, 0.2349, 0.3835]], "relaxed_in": "r²SCAN", "starting_structure": "a calculated one from the Alexandria database"}, "ground_state": {"method": "r²SCAN", "program": "our DFT code", "energy_above_hull_meV_per_atom": 24, "magnetic_order": "none"}, "repeats": [{"of": "the study of a defect in HSE06", "report": ["Our DFT code repeated one HSE06 run for each charge that counts, on the structure that was picked from VASP's runs, with its own PAW files. Counting from the valence-band top, it has (+1/0) shallow, under 0.01 eV from the conduction-band bottom by a hydrogen-like model (shallow, under 0.01 eV from the conduction-band bottom by a hydrogen-like model). VASP's values are in brackets. Any hydrogen-like estimate comes from our DFT code's own mass. The gap, the step from the supercell's k-point to the true valence-band top and the permittivity weren't repeated. Our DFT code's orbitals weren't examined, so VASP's runs decide which states count. A shallow level is a hydrogen-like estimate, and the search for a deeper state wasn't repeated.", "VASP finds no acceptor level, and the states that our DFT code repeated give none."], "run_times": {"this_calculation": ["Our DFT code, HSE06 single point, 3 runs (48 atoms, 1 k-point): from 40 s to 93 s (spin-polarised) on 16 vCPUs (AMD EPYC), summing to 2.9 min.", "pydefect, finite-size charge corrections: 2 s on 4 vCPUs (AMD EPYC).", "Our DFT code, r²SCAN single point with band energies (8 atoms, 5×5×5 k-mesh, bands at 26 k-points): 11 s on 4 vCPUs (AMD EPYC).", "Together these used 47 vCPU-minutes."]}}], "notes_on_the_results": {"notes": ["VASP then ran HSE06 on two of the defect's structures and on the perfect cell, with the atoms held. Those are the states that were stable in r²SCAN or might become so, and the hybrid hasn't tested any other charge. The valence-band top is the perfect cell's highest level, moved by r²SCAN's step from its k-point to the true top, and the gap of 1.4 eV is HSE06's by our DFT code. These values leave out spin–orbit coupling, which hardly changes the ground state's gap.", "As the Fermi level rises through the gap, the defect's charge goes from +1 to 0. (+1/0) is shallow: no deeper state of its electron was found, and a hydrogen-like model with a calculated band mass of 0.12 free-electron masses binds it by under 0.01 eV. No negative state was found to be stable in the gap.", "Counting from the valence-band top, the study from r²SCAN's energies, in the same gap, has (+1/0) shallow, under 0.01 eV from the conduction-band bottom by a hydrogen-like model.", "At a charge of +1, it has 4 S at 2.50 Å, where Cd had 4 S at 2.55 Å.", "At a charge of −1 the extra electrons spread widely from each of the search's usual starting structures that settled in PBEsol, whose conduction band lies too low. So three distorted starting structures were relaxed again at a k-point where that band lies 0.68 eV higher. The lowest structure that kept those electrons localised was relaxed in r²SCAN at the usual k-point, and kept them there too.", "The remaining notes are on the crystal's structure and ground state.", "Without spin–orbit coupling, a narrow gap in r²SCAN of a compound of Sb, Te, Hg or Tl can be too wide as well as too narrow."], "on_the_method": {"known_error": "Twenty donors' levels were 0.13 eV from measured ones on average, but the eight deeper than 0.1 eV were 0.3 off and the worst 1.2."}}, "run_times": {"this_property": ["Our DFT code, HSE06 single point (8 atoms, 75 k-points): 32 s on 16 vCPUs (AMD EPYC).", "Our DFT code, r²SCAN single point with band energies (8 atoms, 5×5×5 k-mesh, bands at 4 k-points): 8 s on 4 vCPUs (AMD EPYC).", "Our DFT code, r²SCAN DFPT Γ-point phonons, permittivity and Born charges with their ground state (8 atoms, 200 k-points, further k-points of its own for the field's response): 52 s on 16 vCPUs (AMD EPYC).", "pydefect, finite-size charge corrections, 11 runs: 2 to 3 s each on 4 vCPUs (AMD EPYC), summing to 30 s.", "Its runs, timed or not, include those on the perfect crystal, and the semilocal search for the defect's structures."]}}